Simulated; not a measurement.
{"formula": "CaMoF5", "space_group": "P2_1/c", "property": "band gap", "method": {"name": "HSE06, without phonons or spin–orbit coupling", "program": "dft", "known_error": "In our one test on a magnet of a 4d or 5d metal HSE06's gap was about 2 eV wider than the measured one, and in 44 magnetic insulators of 3d metals it missed by 0.7 eV on average."}, "notes": ["Excitations within a partly filled d shell can absorb light far below this gap.", "An atomic sphere holds only a third to three quarters of a 4d or 5d ion's spin.", "Coordinates of k are in the reciprocal axes of the conventional cell.", "The remaining notes are on the crystal's structure and ground state.", "The gap in r²SCAN+U may be too narrow, but a U on Mo or W can also open a gap in a crystal that is really a metal.", "r²SCAN+U can choose the wrong magnetic order, or give one to a crystal that really has none."], "caution": "The crystal's structure or ground state is in some doubt; see the notes after the results.", "structure": {"cell": {"a": 5.531, "b": 10.665, "c": 7.755, "beta": 109.42}, "sites": [["Ca", "4e", 0.0313, 0.0172, 0.2538], ["Mo", "4e", 0.3914, 0.2452, 0.6015], ["F", "4e", 0.0907, 0.1167, 0.5547], ["F", "4e", 0.1436, 0.1058, -0.0009], ["F", "4e", 0.3019, 0.6413, 0.3561], ["F", "4e", 0.3636, 0.1803, 0.343], ["F", "4e", 0.3776, 0.5974, 0.7959]], "relaxed_in": "r²SCAN+U (U = 2.7 eV on Mo)", "starting_structure": "a calculated one from the Alexandria database"}, "values": {"band_gap_eV": 4.04, "gap_type": "direct", "valence_top_at": "zone-boundary point k = (0.5, 0, 0)", "conduction_bottom_at": "zone-boundary point k = (0.5, 0, 0)", "least_direct_gap_eV": 4.04, "sizes_of_the_largest_moments_within_atomic_spheres_μB": {"Mo": 1.69}}, "ground_state": {"method": "r²SCAN+U", "program": "dft", "energy_above_hull_meV_per_atom": 37, "band_gap_eV": 3.98, "magnetic_order": "ferromagnetic", "kind_of_order_is_decided_in_this_method": false}, "notes_on_the_results": {"notes": ["Both edges belong to the majority spin.", "The remaining notes are on the crystal's structure and ground state.", "Another structure of this formula, one from the Materials Project in space group C2/c, lies 5 meV per atom below the crystal.", "The magnetic order is undecided, since the lowest states are too close to rank with confidence.", "The gap depends on the order: in r²SCAN+U and on the same k-points, another state, with opposed spins and no net moment, has a gap that is 0.09 eV wider."]}, "run_times": {"this_property": ["HSE06 single point with band energies (28 atoms, 12 k-points, bands at 6 k-points, spin-polarised): 64 s on 16 vCPUs (AMD EPYC).", "PBEsol+U single point (28 atoms, 6 k-points, spin-polarised): 14 s on 4 vCPUs (AMD EPYC).", "HSE06 single point (28 atoms, 12 k-points, spin-polarised): 32 s on 16 vCPUs (AMD EPYC).", "Together these used 27 vCPU-minutes."]}}